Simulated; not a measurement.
{"formula": "Ba2BiNbO6", "space_group": "R-3", "property": "quasiparticle band gap", "method": {"name": "G₀W₀ from r²SCAN, without phonons or spin–orbit coupling, but for the values that name the coupling", "program": "dft", "known_error": "In our tests on 47 oxides of early transition metals, G₀W₀ from r²SCAN was nearly always too wide: by 0.3 eV on average against ten band gaps, and by 1.2 against 37 edges of absorption. With Ti, V or Cr that is probably partly because our basis is incomplete."}, "notes": ["For the gap with spin–orbit coupling, each band edge is moved as the coupling moves it in r²SCAN.", "Excitons absorb light below this gap: by some tens of meV in a covalent semiconductor, by up to several tenths of an eV in an oxide, and by 1 to 4 eV where molecular ions or separate groups, such as NO₂⁻ or VO₄³⁻, hold them.", "The DFT code gives the quasiparticle levels, and our own scripts extrapolate them in plane waves and k-points and interpolate them onto a denser mesh of k-points.", "Coordinates of k are in the reciprocal axes of the conventional cell."], "caution": "Some of these results are doubtful; see the notes after them.", "structure": {"cell": {"a": 6.095, "c": 14.709}, "sites": [["Ba", "6c", 0, 0, 0.2512], ["Bi", "3a", 0, 0, 0], ["Nb", "3b", 0, 0, 0.5], ["O", "18f", 0.0297, 0.4612, 0.2446]], "relaxed_in": "r²SCAN", "starting_structure": "a calculated one from the Materials Project"}, "values": {"band_gap_eV": 3.43, "gap_type": "indirect, but nearly direct", "valence_top_at": "zone-boundary point k = (0, 0, 1.5)", "conduction_bottom_at": "zone-boundary point k = (0.5, 0, 0.5)", "least_direct_gap_eV": 3.47, "least_direct_gap_at": "zone-boundary point k = (0.5, 0, 0.5)", "numerical_error_eV": 0.13, "quasiparticle_weight_at_valence_top": 0.77, "quasiparticle_weight_at_conduction_bottom": 0.79, "gap_between_the_same_states_in_r²SCAN_eV": 2.43, "gap_between_the_same_states_with_bare_exchange_eV": 10.3, "band_gap_with_spin_orbit_eV": 3.08, "least_direct_gap_with_spin_orbit_eV": 3.12}, "measured": ["Measured on Ba2BiNbO6 (double perovskite, R-3): band gap 2.8 eV (film, 300 K, UV-vis-NIR absorption).", "Measured on Ba2BiNbO6 (double perovskite, R-3): smallest direct gap 3.24 eV (film, UV-vis transmission and reflection)."], "ground_state": {"method": "r²SCAN", "program": "dft", "energy_above_hull_meV_per_atom": 22, "band_gap_eV": 2.43, "band_gap_with_spin_orbit_eV": 2.08, "magnetic_order": "none"}, "notes_on_the_results": {"notes": ["Other k-points, in another valley or along a flat band, lie so near an edge in energy that whether the gap is direct is too close to tell. Taken at face value, the valence band is 0.04 eV lower at the zone-boundary point k = (0.5, 0, 0.5) than at the zone-boundary point k = (0, 0, 1.5).", "On 50 k-points, with the screening and the empty bands cut off at 100 eV, G₀W₀'s gap is an unconverged 3.12 eV. Extrapolating the mesh, from 16 and 50 points, changes that by +0.02 eV. Extrapolating the basis, by runs with harder PAW files and cutoffs of up to 260 eV on a coarser mesh, and by a remainder that is fitted to higher cutoffs in small cells, changes it by +0.29 eV. An edge lies between the mesh's points, where the correction is interpolated. The numerical error is about ±0.13 eV, mostly from carrying the basis's effect from the coarser mesh to the edge states."]}, "run_times": {"this_property": ["G₀W₀@r²SCAN quasiparticle energies with their ground state, 5 runs (10 atoms): from 9 s (4 k-points, 400 bands, 100 eV screening cutoff) to 34 s (4 k-points, 1,548 bands, 260 eV screening cutoff) on 4 vCPUs (Intel Xeon), summing to 91 s.", "G₀W₀@r²SCAN quasiparticle energies with their ground state (10 atoms, 50 k-points, 400 bands, 100 eV screening cutoff): 9 s on 16 vCPUs (Intel Xeon).", "r²SCAN single point with band energies (10 atoms, 4×4×4 k-mesh, bands at 10 k-points): 4 s on 4 vCPUs (Intel Xeon 6975P-C).", "r²SCAN+SOC single point with band energies (10 atoms, 4×4×4 k-mesh, with a search for the band edges over many further k-points): 5 s on 16 vCPUs (Intel Xeon).", "Together these used 10 vCPU-minutes."]}}